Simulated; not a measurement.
{"formula": "KSmP2S7", "space_group": "P2_1/c", "property": "orbital make-up of the electronic states", "method": {"name": "r²SCAN, with Löwdin's projections of the states", "program": "our DFT code", "known_error": "In our tests on 61 crystals, our DFT code and VASP agreed within 0.05 eV on a centre and 1 point on a share nine times in ten, but another choice of orbitals often changes a share by 10 to 60% of itself, and typically moves a centre by 0.1 eV, or by 0.3 for an early metal's d and 0.7 for a metal's p."}, "notes": ["Our DFT code projects the states on free atoms' orbitals, made orthogonal by Löwdin's method, and our own script averages over energy, so counts and shares are approximate.", "A shell's centre is the mean energy of the middle 80% of its filled states, over all its element's atoms, and its marks are the means around their 10% and 90% points. Its count includes its share of the bonds, so a formally empty shell has one too.", "Energies are from the valence-band top, and states are counted down to −17 eV. A shell may have gaps between its marks, so its centre is a mean and needn't be a level. Weight in a distant band can pull a mark far out, and the centre too.", "The shares of the highest filled and the lowest empty state are means over any states that are degenerate with them. Those within 0.3 eV can differ, since a flatter band nearby can outweigh that state.", "The rest of the states lies in shells that aren't named, such as most elements' outer s, or in no orbital, as between the atoms. Most metals' empty p shells aren't projected on, so their neighbours' counts and shares take in part of that weight.", "The d shell of Sm is wide enough to take in part of the neighbours' states, so its weight in the filled states can be too high.", "The remaining notes are on the crystal's structure and ground state.", "Sm is calculated as trivalent, with its 4f electrons held in the core, so their moment and levels are left out. Its PAW file is pslibrary's, regenerated with an added f projector that was set by agreement with VASP.", "Sm's empty 4f level may really lie below the conduction band, and narrow the gap.", "The gap in r²SCAN is usually too narrow, unless a real 4f level lies inside it."], "structure": {"cell": {"a": 9.716, "b": 12.418, "c": 9.049, "beta": 90.19}, "sites": [["K", "4e", 0.1058, 0.192, 0.1301], ["Sm", "4e", 0.3581, 0.6427, 0.6075], ["P", "4e", 0.2248, 0.6031, 0.9776], ["P", "4e", 0.3162, 0.0353, 0.8025], ["S", "4e", 0.1286, 0.7083, 0.1117], ["S", "4e", 0.1317, 0.5562, 0.7904], ["S", "4e", 0.1668, 0.5264, 0.4307], ["S", "4e", 0.2522, 0.0509, 0.5788], ["S", "4e", 0.3507, 0.1921, 0.8531], ["S", "4e", 0.409, 0.6707, 0.9257], ["S", "4e", 0.4871, 0.5576, 0.3212]], "relaxed_in": "r²SCAN", "starting_structure": "a measured one from the Crystallography Open Database"}, "values": {"filled_shells": {"K 3p": {"electrons_per_atom": 6.0, "centre_eV": -12.87, "lower_mark_eV": -13.0, "upper_mark_eV": -12.6}, "Sm 5d": {"electrons_per_atom": 1.8, "centre_eV": null, "lower_mark_eV": null, "upper_mark_eV": -0.7}, "P 3p": {"electrons_per_atom": 2.8, "centre_eV": null, "lower_mark_eV": null, "upper_mark_eV": -3.7}, "S 3p": {"electrons_per_atom": 4.6, "centre_eV": -2.07, "lower_mark_eV": -5.6, "upper_mark_eV": -0.4}}, "shares_within_0.3_eV_of_the_valence_band_top_percent": {"S 3p": 95, "Sm 5d": 2, "P 3p": 1, "the rest": 3}, "shares_within_0.3_eV_of_the_conduction_band_bottom_percent": {"S 3p": 39, "Sm 5d": 20, "P 3p": 6, "the rest": 34}, "shares_of_the_highest_filled_state_percent": {"S 3p": 96, "Sm 5d": 1, "P 3p": 1, "the rest": 2}, "shares_of_the_lowest_empty_state_percent": {"S 3p": 36, "Sm 5d": 23, "P 3p": 10, "the rest": 31}}, "ground_state": {"method": "r²SCAN", "program": "our DFT code", "energy_above_hull_meV_per_atom": 0, "magnetic_order_without_4f_moments": "none"}, "notes_on_the_results": {"notes": ["Part of Sm 5d lies far down, among the s bands, which pull its lower mark down to −10.9 eV, and can pull its centre too, which comes out at −2.85 eV, so neither is given as a value.", "Part of P 3p lies far down, among the s bands, which pull its lower mark down to −12.8 eV, and can pull its centre too, which comes out at −7.37 eV, so neither is given as a value.", "The highest energy at which K 3p holds most of the states is −12.80 eV, and the next band begins 0.20 eV above that."]}, "run_times": {"this_property": ["Our DFT code, r²SCAN single point with density of states (44 atoms, 3×3×3 k-mesh, 180-point k-mesh for the density of states): 2.4 min on 16 vCPUs (AMD EPYC)."]}}